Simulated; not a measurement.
{"material": "amorphous SiO₂/largely crystalline HfO₂ with an oxide layer of 50% In and 50% Nb, at 10.9×10¹⁴ cations/cm²", "family": "thinner and thicker dipole layers between amorphous silica and largely crystalline hafnia", "design": {"dopant": "Nb", "codopant": "In", "share": 50, "cations": 12}, "added_cations_1e14_per_cm2": {"In": 5.44, "Nb": 5.44}, "method": "Learned potentials made this structure. NEP89 quenched the two films, and PET-MAD relaxed them, and then, with every mass set to 25 u, melted the middle of the stack at 5000 K, held it at 3200 K for 4.5 ps, cooled it to 1400 K in 9 ps and then to 100 K, and relaxed it. r²SCAN at 500 eV (PAW, Γ point, dipole correction) then relaxed it for up to 12 steps, towards 0.12 eV/Å. Atoms tagged 0 stayed where the potentials put them, and those tagged 2 moved as one body. The undoped stacks' and crystalline oxides' values were calculated beforehand in the DFT code, with the same PAW files. A threshold shift is the vacuum step of a blank, which is the same stack with a layer of HfO₂, less this stack's. The blank's layer has as many cations as this one. What HSE06 adds to the blank is taken from a blank with eight. No cell was tested for whether bonds still join the silica to the hafnia.", "check_against_measurements": "At this dose the method failed its check. With La, Al and Y, mean shifts from the blank were 0.37 V off, where predicting no shift gives 0.29, though the three came out in the measured order. From the stack with no layer, which wasn't the check's zero, they were 0.20 V off. The measured values were interpolated or scaled from other doses, and the other elements and quantities are unchecked at this one. No measured shift was compared for In. No measured shift was compared for Nb.", "limits": "There is no silicon channel, gate metal or fixed charge, and the layer was put at the interface by hand. The potentials have no explicit long-range electrostatics. PET-MAD's energies favour large dipoles more than r²SCAN's do, so it probably exaggerates differences between layers. The slab's free faces can set its gap. The melt's height is fixed by an assumed volume for each oxide, which the added thickness mostly repeats.", "note": "This is one small glass. Its step scatters from glass to glass by 0.6 to 1.2 V, depending on the layer, so only the mean of many is a prediction. A state's shares are as the DFT code divides it among the atoms, and another division would give other shares.", "zero_of_the_shifts": "The blank only adds HfO₂ to HfO₂, which should shift nothing, yet its vacuum step lies 0.41 ± 0.05 V from that of the stack with no layer, for an unknown cause. So the zero of these shifts is unsure by about that much, and those from the blank were mostly more negative than the measured ones. This layer's mean shift is negative from the blank and positive from the stack with no layer, so the calculation doesn't show which way it moves a threshold.", "threshold_shift_of_all_cells_V": {"mean": -0.185, "standard_error": 0.071, "cells": 127, "mean_from_the_stack_with_no_layer": 0.226}, "r2SCAN": {"vacuum_step_hafnia_less_silica_eV": -2.081, "slab_gap_eV": 3.293, "highest_filled_state_shares": {"Si": 0.0, "O": 0.96, "Hf": 0.01, "In": 0.02, "Nb": 0.01}, "lowest_empty_state_shares": {"Si": 0.01, "O": 0.44, "Hf": 0.03, "In": 0.31, "Nb": 0.21}, "threshold_shift_V": 0.818, "largest_force_left_eV_per_angstrom": 0.104, "dopants": {"In": {"effective_coordination_number": 5.07, "oxygen_bond_angstrom": 2.127, "share_of_its_oxygens_on_Si": 0.21, "share_of_its_oxygens_on_Hf": 0.42}, "Nb": {"effective_coordination_number": 4.71, "oxygen_bond_angstrom": 1.923, "share_of_its_oxygens_on_Si": 0.17, "share_of_its_oxygens_on_Hf": 0.33}}, "Si_O_Si_bridges": 44, "oxygens_on_one_Si": 8, "O_O_bonds": 0}, "structure_from_the_learned_potentials": {"cell_angstrom": [10.5, 10.5, 31.0], "elements": "Si Si O O Si O Si O Si Si O O O O O O Si O O Si O O Si O O O O O Si O O O O Si O O Si Si O O Si O Si Si O O Si Si O O O O O O Si O O O O O O O Si O O Si O Si Si O O Si O O O Hf Hf O Hf Hf O Hf Hf O O O O O O Hf O O O O O O O O O Hf Hf O O O Hf Hf O O O Hf O O O O Hf O Hf O O Hf Hf O Hf Hf Hf Hf O O O O O Hf O Hf O O O O O Hf O O O Hf O O O In O O O Nb Nb O O Nb In O O O O O O O In In Nb Nb O O O O Nb O In O O In O O", "tags": "101011110001111000100001101100000001100111100011101010011100011000010001112212221112122122111221222121121112122221211122121121211122221121211122111111111111111111111111111111111111", "positions_angstrom": [[9.598, 3.077, 11.656], [3.743, 7.962, 6.24], [10.084, 10.426, 13.038], [6.683, 7.696, 8.135], [9.147, 5.979, 11.828], [1.221, 7.864, 9.552], [6.175, 9.704, 12.129], [2.702, 5.616, 9.281], [7.82, 4.75, 7.293], [2.595, 2.684, 7.57], [5.491, 1.182, 6.406], [10.295, 2.982, 13.096], [5.432, 5.533, 12.657], [2.971, 1.393, 13.282], [5.99, 9.902, 10.515], [7.615, 5.301, 8.812], [2.109, 6.927, 8.55], [10.08, 1.79, 8.406], [6.22, 6.782, 10.529], [6.416, 6.373, 9.02], [4.412, 10.348, 8.368], [3.906, 3.559, 7.889], [4.159, 0.345, 6.832], [5.737, 8.213, 12.608], [6.308, 7.353, 16.239], [9.396, 4.462, 7.13], [4.924, 2.942, 12.642], [4.22, 1.255, 10.715], [6.806, 7.455, 6.523], [1.114, 6.364, 7.418], [6.284, 1.548, 8.903], [2.072, 2.208, 9.006], [2.573, 7.153, 5.388], [4.028, 4.717, 9.01], [5.128, 5.672, 8.357], [0.197, 3.304, 10.461], [10.093, 8.084, 9.685], [6.64, 1.864, 7.337], [7.368, 5.939, 6.268], [2.919, 4.744, 12.53], [2.988, 1.631, 14.897], [8.694, 4.432, 11.562], [9.885, 0.21, 11.443], [9.496, 8.738, 6.595], [3.752, 9.564, 5.94], [1.523, 3.654, 6.896], [4.319, 1.469, 12.336], [0.63, 1.989, 9.63], [4.533, 4.242, 10.463], [0.493, 5.216, 5.2], [7.873, 6.696, 12.551], [6.892, 3.44, 7.06], [5.715, 5.35, 18.194], [9.544, 8.254, 8.156], [1.056, 6.641, 5.826], [9.516, 6.765, 10.453], [9.59, 9.356, 10.575], [0.728, 0.745, 10.664], [3.296, 7.754, 7.804], [2.926, 1.389, 6.679], [8.011, 1.134, 6.94], [4.463, 1.624, 15.621], [4.408, 4.393, 12.089], [10.473, 7.84, 5.643], [5.292, 7.533, 5.908], [9.605, 1.288, 6.912], [10.063, 10.273, 6.53], [5.22, 0.522, 9.625], [0.107, 3.94, 6.192], [7.954, 8.522, 6.053], [10.096, 2.412, 5.804], [6.304, 6.778, 12.134], [0.051, 2.878, 17.419], [5.722, 5.782, 22.082], [1.922, 4.067, 23.983], [8.641, 0.566, 25.365], [9.81, 0.687, 21.563], [4.64, 7.572, 23.789], [3.395, 0.568, 25.374], [6.056, 2.318, 24.264], [8.208, 7.318, 20.591], [1.976, 9.374, 20.086], [1.963, 2.313, 20.21], [9.892, 4.071, 23.779], [0.602, 2.288, 22.143], [9.891, 0.569, 23.782], [4.691, 2.322, 25.741], [5.774, 9.262, 22.15], [4.64, 0.572, 23.787], [0.808, 5.818, 24.264], [0.231, 5.897, 21.928], [3.33, 2.336, 21.674], [5.622, 7.589, 20.156], [9.89, 7.57, 23.78], [1.921, 7.57, 23.984], [6.168, 0.535, 20.307], [9.939, 2.321, 25.739], [7.499, 9.319, 25.788], [7.498, 5.814, 25.794], [6.949, 9.097, 20.462], [6.056, 9.318, 24.266], [8.545, 2.264, 22.125], [5.682, 3.797, 20.143], [2.248, 2.319, 25.8], [7.175, 2.412, 20.639], [9.791, 7.803, 21.677], [3.342, 4.625, 17.01], [2.249, 9.319, 25.799], [4.857, 9.695, 17.121], [3.393, 7.569, 25.376], [7.17, 0.568, 23.973], [4.641, 4.076, 23.789], [1.92, 0.569, 23.986], [2.888, 7.498, 20.056], [0.808, 2.318, 24.268], [5.804, 2.313, 22.192], [3.57, 0.681, 17.627], [3.09, 5.766, 21.878], [9.94, 9.315, 25.739], [8.644, 7.565, 25.366], [9.813, 3.917, 21.704], [7.497, 2.316, 25.788], [4.554, 0.568, 21.603], [4.287, 7.502, 21.646], [0.807, 9.318, 24.268], [1.672, 5.864, 20.206], [7.171, 4.069, 23.974], [7.404, 8.829, 18.427], [8.22, 4.279, 20.569], [3.31, 9.394, 21.675], [7.167, 7.566, 23.981], [3.393, 4.068, 25.375], [9.939, 5.816, 25.736], [8.644, 4.066, 25.364], [0.725, 3.934, 20.285], [0.844, 0.651, 20.19], [4.69, 5.819, 25.751], [0.368, 7.708, 19.896], [2.247, 5.819, 25.795], [4.412, 4.159, 21.711], [8.921, 1.593, 11.361], [5.154, 2.28, 17.89], [4.692, 9.321, 25.745], [6.053, 5.816, 24.272], [7.393, 1.773, 14.548], [9.886, 9.899, 18.137], [0.597, 9.343, 22.038], [6.888, 5.795, 19.944], [1.162, 5.453, 18.251], [9.755, 0.628, 15.653], [10.393, 6.046, 12.905], [8.534, 0.27, 14.222], [6.599, 9.271, 16.793], [2.208, 9.686, 18.09], [8.196, 6.149, 18.03], [7.02, 5.681, 16.543], [9.447, 7.835, 18.231], [2.356, 0.439, 15.848], [2.143, 2.968, 15.206], [7.737, 3.071, 17.2], [5.907, 4.2, 15.785], [5.214, 0.256, 12.904], [0.809, 5.068, 15.447], [7.709, 9.354, 15.147], [1.347, 4.154, 13.585], [10.021, 6.576, 14.849], [4.41, 3.984, 18.316], [1.361, 4.063, 16.991], [10.399, 7.932, 16.286], [8.75, 1.397, 19.814], [7.113, 0.619, 16.977], [3.451, 0.574, 19.776], [6.411, 2.411, 16.098], [8.291, 5.614, 15.26], [0.717, 9.844, 16.528], [2.514, 2.462, 18.192], [3.234, 4.348, 19.853], [9.082, 1.364, 17.722], [8.575, 9.556, 21.6], [7.668, 10.037, 12.585]]}, "structure_after_r2SCAN": {"cell_angstrom": [10.5, 10.5, 31.0], "elements": "Si Si O O Si O Si O Si Si O O O O O O Si O O Si O O Si O O O O O Si O O O O Si O O Si Si O O Si O Si Si O O Si Si O O O O O O Si O O O O O O O Si O O Si O Si Si O O Si O O O Hf Hf O Hf Hf O Hf Hf O O O O O O Hf O O O O O O O O O Hf Hf O O O Hf Hf O O O Hf O O O O Hf O Hf O O Hf Hf O Hf Hf Hf Hf O O O O O Hf O Hf O O O O O Hf O O O Hf O O O In O O O Nb Nb O O Nb In O O O O O O O In In Nb Nb O O O O Nb O In O O In O O", "tags": "101011110001111000100001101100000001100111100011101010011100011000010001112212221112122122111221222121121112122221211122121121211122221121211122111111111111111111111111111111111111", "positions_angstrom": [[9.541, 2.989, 11.626], [3.743, 7.962, 6.24], [10.128, 10.357, 12.975], [6.683, 7.696, 8.135], [9.132, 5.866, 11.713], [1.223, 7.846, 9.564], [6.192, 9.659, 12.09], [2.704, 5.615, 9.284], [7.82, 4.75, 7.293], [2.595, 2.684, 7.57], [5.491, 1.182, 6.406], [10.172, 2.894, 13.097], [5.45, 5.492, 12.659], [2.969, 1.349, 13.15], [5.998, 9.862, 10.483], [7.615, 5.301, 8.812], [2.109, 6.927, 8.55], [10.08, 1.79, 8.406], [6.222, 6.765, 10.532], [6.416, 6.373, 9.02], [4.412, 10.348, 8.368], [3.906, 3.559, 7.889], [4.159, 0.345, 6.832], [5.785, 8.173, 12.608], [6.333, 7.26, 16.04], [9.396, 4.462, 7.13], [4.979, 2.894, 12.617], [4.245, 1.236, 10.678], [6.806, 7.455, 6.523], [1.114, 6.364, 7.418], [6.284, 1.548, 8.903], [2.072, 2.208, 9.006], [2.573, 7.153, 5.388], [4.028, 4.717, 9.01], [5.128, 5.672, 8.357], [0.223, 3.231, 10.516], [10.093, 8.025, 9.662], [6.64, 1.864, 7.337], [7.368, 5.939, 6.268], [2.948, 4.651, 12.542], [2.966, 1.539, 14.768], [8.63, 4.332, 11.46], [9.891, 0.137, 11.384], [9.496, 8.738, 6.595], [3.752, 9.564, 5.94], [1.523, 3.654, 6.896], [4.362, 1.434, 12.284], [0.639, 1.948, 9.621], [4.545, 4.224, 10.454], [0.493, 5.216, 5.2], [7.909, 6.614, 12.505], [6.892, 3.44, 7.06], [5.677, 5.353, 18.043], [9.544, 8.254, 8.156], [1.056, 6.641, 5.826], [9.502, 6.68, 10.364], [9.575, 9.266, 10.574], [0.731, 0.665, 10.605], [3.296, 7.754, 7.804], [2.926, 1.389, 6.679], [8.011, 1.134, 6.94], [4.438, 1.575, 15.496], [4.437, 4.345, 12.078], [10.473, 7.84, 5.643], [5.292, 7.533, 5.908], [9.605, 1.288, 6.912], [10.063, 10.273, 6.53], [5.242, 0.501, 9.605], [0.107, 3.94, 6.192], [7.954, 8.522, 6.053], [10.096, 2.412, 5.804], [6.328, 6.73, 12.128], [0.011, 2.837, 17.3], [5.729, 5.71, 21.88], [1.908, 4.0, 23.781], [8.628, 0.499, 25.163], [9.816, 0.616, 21.363], [4.626, 7.504, 23.588], [3.381, 0.501, 25.173], [6.042, 2.25, 24.063], [8.169, 7.227, 20.49], [1.975, 9.306, 19.908], [1.971, 2.239, 20.001], [9.879, 4.003, 23.577], [0.604, 2.217, 21.942], [9.878, 0.502, 23.581], [4.677, 2.254, 25.539], [5.775, 9.2, 21.963], [4.627, 0.504, 23.585], [0.795, 5.751, 24.063], [0.236, 5.818, 21.749], [3.336, 2.271, 21.472], [5.608, 7.547, 19.968], [9.876, 7.502, 23.578], [1.907, 7.503, 23.783], [6.169, 0.458, 20.115], [9.925, 2.253, 25.537], [7.485, 9.252, 25.587], [7.485, 5.747, 25.592], [6.957, 9.033, 20.291], [6.042, 9.251, 24.065], [8.548, 2.19, 21.921], [5.701, 3.729, 19.943], [2.234, 2.251, 25.598], [7.187, 2.338, 20.434], [9.791, 7.725, 21.484], [3.333, 4.519, 16.801], [2.236, 9.252, 25.598], [4.882, 9.6, 16.973], [3.38, 7.501, 25.175], [7.157, 0.501, 23.771], [4.627, 4.008, 23.587], [1.907, 0.501, 23.785], [2.878, 7.432, 19.884], [0.794, 2.25, 24.066], [5.812, 2.245, 21.986], [3.592, 0.593, 17.449], [3.099, 5.68, 21.676], [9.926, 9.247, 25.537], [8.631, 7.497, 25.164], [9.82, 3.85, 21.504], [7.484, 2.248, 25.586], [4.558, 0.504, 21.4], [4.274, 7.439, 21.448], [0.793, 9.25, 24.066], [1.674, 5.788, 20.002], [7.157, 4.001, 23.773], [7.431, 8.73, 18.26], [8.228, 4.205, 20.381], [3.314, 9.332, 21.489], [7.154, 7.499, 23.779], [3.38, 4.001, 25.174], [9.926, 5.748, 25.534], [8.63, 3.998, 25.162], [0.739, 3.863, 20.098], [0.846, 0.585, 19.988], [4.677, 5.752, 25.549], [0.356, 7.605, 19.71], [2.234, 5.752, 25.594], [4.414, 4.082, 21.501], [8.909, 1.5, 11.289], [5.144, 2.17, 17.772], [4.679, 9.253, 25.544], [6.04, 5.748, 24.07], [7.421, 1.71, 14.438], [9.917, 9.772, 17.977], [0.603, 9.272, 21.841], [6.879, 5.727, 19.792], [1.184, 5.395, 18.066], [9.822, 0.582, 15.553], [10.406, 5.888, 12.753], [8.585, 0.211, 14.138], [6.617, 9.148, 16.634], [2.228, 9.595, 17.92], [8.191, 6.056, 17.897], [7.017, 5.582, 16.411], [9.467, 7.721, 18.031], [2.39, 0.292, 15.667], [2.071, 2.838, 15.08], [7.706, 2.96, 17.13], [5.87, 4.098, 15.756], [5.233, 0.209, 12.871], [0.781, 4.979, 15.296], [7.824, 9.249, 15.061], [1.298, 4.03, 13.442], [9.985, 6.476, 14.669], [4.438, 3.924, 18.092], [1.343, 3.972, 16.823], [10.406, 7.824, 16.093], [8.752, 1.293, 19.626], [7.107, 0.52, 16.804], [3.448, 0.505, 19.596], [6.421, 2.287, 15.989], [8.296, 5.451, 15.142], [0.748, 9.714, 16.368], [2.492, 2.368, 17.987], [3.26, 4.271, 19.634], [9.112, 1.251, 17.554], [8.595, 9.484, 21.396], [7.689, 10.0, 12.522]]}, "run_times": ["melt and quench of 2 cells with the learned potential PET-MAD, 64 runs (180 atoms): 2,372 to 5,645 s each on 4 vCPUs (AMD EPYC, Intel Xeon).", "r²SCAN relaxation, 128 runs (180 atoms): 135 to 1,018 s each on 16 vCPUs (AMD EPYC, Intel Xeon).", "HSE06 single point, 4 runs (180 atoms): 771 to 895 s each on 16 vCPUs (AMD EPYC)."]}